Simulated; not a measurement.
{"material": "amorphous Si₂Ta₂O₉ on SiGe₃", "family": "amorphous insulators on silicon, germanium and other cubic channels", "design": {"channel": "SiGe3", "host": "Ta", "guest": "Si", "share": 0.5, "nitrogen": 0}, "what": "one periodic stack of amorphous Si₂Ta₂O₉ and SiGe₃(001), with two interfaces", "formula": "Ta20Ge64O106Si44", "method": "A stack is periodic, with two abrupt interfaces on SiGe₃(001), and has no native oxide, interlayer, hydrogen or fixed charge. The insulator has just enough extra anions to take the electrons of the faces' cut bonds. The channel is an unstrained, ordered cell of eight atoms, and not a random alloy. The insulator was melted and quenched between the faces by the learned potential PET-MAD, with every mass set to 25 u, under restraints that keep the channel whole, its back bonds free of anions, the anions apart and the film unpolarised. Then r²SCAN relaxed it for up to about eight steps at one k-point, with the channel's inner planes held, and lined up the two sides by the potentials at their atoms. The insulator's edges are medians over 6 cells of the glass alone, which PET-MAD quenched and r²SCAN relaxed. They are from PBE0 with 1/ε∞ of exact exchange, in one snapshot of PET-MAD's zero-point and 300 K vibrations. The channel's edges are HSE06's at r²SCAN's lattice, with the valence edge raised as spin–orbit coupling raises r²SCAN's. The code is our DFT code, but for the channel's lattice and spin–orbit shift and the glass's ε∞, which are VASP's.", "check_against_measurements": {"summary": "This method failed its check, against internal photoemission from one group on 12 channels and photoemission from seven groups on silicon. Between channels, a change in the insulator's conduction edge over the channel's valence edge was 0.68 eV off (root mean square), where 0.5 was allowed and predicting no change gives 0.70. A change of insulator was 0.69 eV off for electrons, against 0.64, and 0.87 for holes, against 0.92. Without silica, both were about twice as far off as predicting no change. Against internal photoemission, the conduction edges of insulators other than silica lay 0.5 eV too low on silicon, on average, and 0.5 eV too high on germanium. Barriers for holes were 0.7 eV too high on average, and Al₂O₃'s and HfO₂'s on silicon 0.9 to 2.3 eV too high. Nine of the alloy channels weren't compared, SiGe among them. The channel's gap, which the barrier for electrons subtracts, is unchecked, as are the density, the permittivity and the bonds.", "properties": {}}, "caveats": ["The potential feels no long-range field, and it sets where the ions near the interface end up, and so the interface's dipole. Melting eight pairs again in r²SCAN moved their mean barriers by up to 0.7 eV, and the standard errors leave that out.", "A stack has a gap if r²SCAN gives it over 0.3 eV at its one k-point. The others are averaged in, and the mean is unsound if they are the majority.", "By our own rule, a cell is partly crystallised if its cations' strongest Bragg peak is over half a perfect crystal's. Glassy ones have 0.15 to 0.4 of it, and some lie between.", "The hybrid's gaps of these glasses can miss those of real films by about 2 eV either way. Silica's is 9.9 eV against a measured 8.9 (Afanas'ev and Stesmans, 2000)."], "this_stack": {"electron_barrier_ev": 1.158, "hole_barrier_ev": 4.781, "r2scan_gap_at_one_k_point_ev": 0.669}, "mean_of_all_stacks": {"electron_barrier_ev": 1.589, "hole_barrier_ev": 4.35, "percent_with_a_gap": 100.0}, "partly_crystallised": false, "strongest_bragg_peak_of_the_cations": 0.198, "mean_atom_of_the_channel_faces": {"bonds_to_insulator_anions": 2.25, "bonds_to_insulator_cations": 0.0, "bonds_along_the_face": 0.0, "share_with_under_four_bonds": 0.0}, "largest_force_left_ev_angstrom": 0.138, "quench_ps": 13.8, "structure_from_learned_potential": {"lattice_angstrom": [[11.229, 0.0, 0.0], [0.0, 11.229, 0.0], [0.0, 0.0, 33.787]], "sites_fractional": [["Ge", 0.9749, 0.9941, 0.4131], ["Ge", 0.2891, 0.2693, 0.4085], ["Ge", 0.9898, 0.4811, 0.4154], ["Ge", 0.2662, 0.8129, 0.419], ["Ge", 0.5115, 0.9927, 0.4204], ["Ge", 0.7634, 0.2903, 0.4098], ["Ge", 0.481, 0.4928, 0.4084], ["Ge", 0.7733, 0.7749, 0.4132], ["Ge", 0.3973, 0.1221, 0.372], ["Ge", 0.3575, 0.6416, 0.377], ["Ge", 0.8639, 0.1315, 0.3723], ["Ge", 0.8831, 0.6275, 0.3742], ["Si", 0.1301, 0.375, 0.3738], ["Si", 0.1281, 0.8984, 0.3724], ["Si", 0.6286, 0.3945, 0.3679], ["Si", 0.6302, 0.8802, 0.3733], ["Si", 0.2573, 0.0085, 0.3321], ["Si", 0.2476, 0.5044, 0.3339], ["Si", 0.7476, 0.0019, 0.3319], ["Si", 0.7576, 0.5108, 0.331], ["Ge", 0.0029, 0.2507, 0.3333], ["Ge", 0.0098, 0.757, 0.3338], ["Ge", 0.5104, 0.2564, 0.331], ["Ge", 0.4996, 0.7523, 0.3346], ["Ge", 0.1264, 0.1236, 0.2908], ["Ge", 0.3736, 0.3764, 0.2908], ["Ge", 0.1264, 0.6236, 0.2908], ["Ge", 0.3736, 0.8764, 0.2908], ["Ge", 0.6264, 0.1236, 0.2908], ["Ge", 0.8736, 0.3764, 0.2908], ["Ge", 0.6264, 0.6236, 0.2908], ["Ge", 0.8736, 0.8764, 0.2908], ["Ge", 0.0014, 0.9986, 0.2483], ["Ge", 0.2486, 0.2514, 0.2483], ["Ge", 0.0014, 0.4986, 0.2483], ["Ge", 0.2486, 0.7514, 0.2483], ["Ge", 0.5014, 0.9986, 0.2483], ["Ge", 0.7486, 0.2514, 0.2483], ["Ge", 0.5014, 0.4986, 0.2483], ["Ge", 0.7486, 0.7514, 0.2483], ["Ge", 0.3736, 0.1236, 0.2068], ["Ge", 0.3736, 0.6236, 0.2068], ["Ge", 0.8736, 0.1236, 0.2068], ["Ge", 0.8736, 0.6236, 0.2068], ["Si", 0.1264, 0.3764, 0.2068], ["Si", 0.1264, 0.8764, 0.2068], ["Si", 0.6264, 0.3764, 0.2068], ["Si", 0.6264, 0.8764, 0.2068], ["Si", 0.2486, 0.9986, 0.1662], ["Si", 0.2486, 0.4986, 0.1662], ["Si", 0.7486, 0.9986, 0.1662], ["Si", 0.7486, 0.4986, 0.1662], ["Ge", 0.0014, 0.2514, 0.1662], ["Ge", 0.0014, 0.7514, 0.1662], ["Ge", 0.5014, 0.2514, 0.1662], ["Ge", 0.5014, 0.7514, 0.1662], ["Ge", 0.1264, 0.1236, 0.1246], ["Ge", 0.3736, 0.3764, 0.1246], ["Ge", 0.1264, 0.6236, 0.1246], ["Ge", 0.3736, 0.8764, 0.1246], ["Ge", 0.6264, 0.1236, 0.1246], ["Ge", 0.8736, 0.3764, 0.1246], ["Ge", 0.6264, 0.6236, 0.1246], ["Ge", 0.8736, 0.8764, 0.1246], ["Ge", 0.0063, 0.9942, 0.0802], ["Ge", 0.2466, 0.2532, 0.0783], ["Ge", 0.0033, 0.4978, 0.0816], ["Ge", 0.2508, 0.7436, 0.0821], ["Ge", 0.5042, 0.9981, 0.0814], ["Ge", 0.7484, 0.2489, 0.0833], ["Ge", 0.5033, 0.4901, 0.0818], ["Ge", 0.7481, 0.7557, 0.0822], ["Ge", 0.3654, 0.1064, 0.0387], ["Ge", 0.3621, 0.601, 0.0405], ["Ge", 0.8742, 0.126, 0.0424], ["Ge", 0.8581, 0.6132, 0.0437], ["Si", 0.1346, 0.3957, 0.0356], ["Si", 0.1266, 0.8585, 0.0389], ["Si", 0.6149, 0.3541, 0.0411], ["Si", 0.6465, 0.893, 0.0391], ["Si", 0.2607, 0.9609, 0.9966], ["Si", 0.2154, 0.5531, 0.9812], ["Si", 0.7561, 0.0342, 0.9892], ["Si", 0.7481, 0.4703, 0.0052], ["Ge", 0.9681, 0.2932, 0.0031], ["Ge", 0.9919, 0.7203, 0.0006], ["Ge", 0.5234, 0.1897, 0.9941], ["Ge", 0.4974, 0.7569, 0.0145], ["O", 0.8109, 0.0045, 0.8775], ["O", 0.2568, 0.4598, 0.5975], ["O", 0.064, 0.9397, 0.5196], ["O", 0.3872, 0.8592, 0.993], ["O", 0.3088, 0.3669, 0.5273], ["O", 0.8398, 0.7637, 0.8816], ["O", 0.2124, 0.5236, 0.8582], ["O", 0.855, 0.3939, 0.9853], ["O", 0.0974, 0.9827, 0.8322], ["O", 0.7447, 0.8193, 0.6987], ["O", 0.1447, 0.0684, 0.9878], ["Ta", 0.2846, 0.2151, 0.5072], ["Ta", 0.4768, 0.2305, 0.6558], ["O", 0.5118, 0.6143, 0.6577], ["O", 0.5731, 0.9412, 0.666], ["Ta", 0.4607, 0.0744, 0.5591], ["O", 0.4286, 0.7584, 0.7687], ["Ta", 0.1397, 0.1379, 0.8498], ["O", 0.7631, 0.8455, 0.7798], ["O", 0.5206, 0.6936, 0.584], ["O", 0.4629, 0.2956, 0.9555], ["O", 0.5201, 0.7129, 0.9589], ["O", 0.878, 0.3796, 0.4314], ["Ta", 0.3592, 0.7989, 0.9354], ["O", 0.0421, 0.71, 0.5129], ["Ta", 0.0475, 0.0829, 0.9452], ["O", 0.6633, 0.634, 0.8997], ["Si", 0.7087, 0.8954, 0.6599], ["Ta", 0.9958, 0.0919, 0.5123], ["O", 0.8828, 0.6699, 0.8138], ["O", 0.4845, 0.0681, 0.9588], ["O", 0.7119, 0.7189, 0.4571], ["Si", 0.705, 0.0808, 0.8583], ["Si", 0.6126, 0.6409, 0.4803], ["O", 0.7539, 0.2156, 0.8476], ["O", 0.3922, 0.8956, 0.4349], ["O", 0.2746, 0.1845, 0.4523], ["O", 0.0091, 0.4317, 0.8285], ["O", 0.8521, 0.3018, 0.7764], ["O", 0.5986, 0.0903, 0.8904], ["O", 0.9093, 0.7834, 0.9599], ["Si", 0.5028, 0.9831, 0.7051], ["O", 0.2841, 0.6637, 0.9586], ["O", 0.8975, 0.5215, 0.5137], ["O", 0.6395, 0.1837, 0.6529], ["O", 0.8011, 0.0681, 0.7638], ["O", 0.5871, 0.9731, 0.7447], ["O", 0.1087, 0.463, 0.7025], ["O", 0.2497, 0.4425, 0.9483], ["O", 0.8257, 0.1103, 0.5012], ["O", 0.6757, 0.2462, 0.4493], ["Ta", 0.8693, 0.3288, 0.8304], ["O", 0.4519, 0.9102, 0.5596], ["Ta", 0.6626, 0.1588, 0.4985], ["Si", 0.5355, 0.3296, 0.7613], ["O", 0.4352, 0.1518, 0.6084], ["O", 0.6368, 0.6663, 0.8186], ["O", 0.6915, 0.3156, 0.5243], ["Si", 0.5902, 0.6019, 0.9384], ["O", 0.3364, 0.3318, 0.6674], ["O", 0.1768, 0.8121, 0.4615], ["Si", 0.7745, 0.2038, 0.7502], ["O", 0.8861, 0.3616, 0.5717], ["O", 0.8073, 0.213, 0.7046], ["Ta", 0.6407, 0.6444, 0.6223], ["Ta", 0.4179, 0.745, 0.5434], ["O", 0.7073, 0.8026, 0.6228], ["O", 0.0199, 0.0723, 0.4548], ["O", 0.8824, 0.8761, 0.4307], ["Ta", 0.1318, 0.8575, 0.798], ["Si", 0.0302, 0.5684, 0.5047], ["O", 0.3949, 0.3189, 0.8693], ["O", 0.7897, 0.467, 0.8517], ["O", 0.7412, 0.6048, 0.6687], ["O", 0.6804, 0.1565, 0.9819], ["O", 0.5113, 0.734, 0.4979], ["Si", 0.2923, 0.643, 0.8481], ["Ta", 0.7705, 0.4516, 0.5431], ["O", 0.2566, 0.8057, 0.5344], ["Ta", 0.8626, 0.8885, 0.918], ["O", 0.385, 0.3816, 0.4275], ["O", 0.5156, 0.3521, 0.7146], ["Si", 0.3499, 0.2611, 0.8279], ["O", 0.2908, 0.0895, 0.5434], ["O", 0.2058, 0.3092, 0.8257], ["Ta", 0.5202, 0.6143, 0.7797], ["Si", 0.5651, 0.0011, 0.9268], ["O", 0.0682, 0.3102, 0.6198], ["Si", 0.7767, 0.1543, 0.6613], ["O", 0.6677, 0.5646, 0.5153], ["O", 0.1599, 0.1427, 0.9029], ["O", 0.1964, 0.727, 0.8225], ["O", 0.3059, 0.1247, 0.8335], ["Ta", 0.7615, 0.6351, 0.8532], ["O", 0.2185, 0.7289, 0.7329], ["Si", 0.6971, 0.9732, 0.7761], ["O", 0.1129, 0.213, 0.5083], ["O", 0.0587, 0.5406, 0.4578], ["Ta", 0.1444, 0.45, 0.6413], ["O", 0.9759, 0.1468, 0.5662], ["O", 0.6706, 0.5344, 0.9697], ["O", 0.4218, 0.2823, 0.7882], ["O", 0.5331, 0.3892, 0.6407], ["Si", 0.9528, 0.2579, 0.5966], ["O", 0.9912, 0.2095, 0.8438], ["O", 0.2831, 0.5552, 0.6718], ["O", 0.6507, 0.0152, 0.8193], ["O", 0.5739, 0.4515, 0.783], ["O", 0.4024, 0.5954, 0.823], ["O", 0.4827, 0.5188, 0.9196], ["O", 0.2532, 0.9222, 0.7683], ["O", 0.0781, 0.5993, 0.9787], ["O", 0.6945, 0.9464, 0.9461], ["Ta", 0.3853, 0.3884, 0.9214], ["Si", 0.2571, 0.4835, 0.551], ["Ta", 0.4383, 0.474, 0.6782], ["O", 0.59, 0.0331, 0.4634], ["O", 0.0484, 0.5618, 0.6275], ["O", 0.4852, 0.8913, 0.9106], ["O", 0.8626, 0.2135, 0.6302], ["O", 0.3459, 0.5914, 0.5402], ["O", 0.1829, 0.5031, 0.7804], ["O", 0.8861, 0.0254, 0.9625], ["O", 0.795, 0.0101, 0.6585], ["O", 0.392, 0.5336, 0.7362], ["Si", 0.33, 0.8213, 0.7423], ["O", 0.9966, 0.2384, 0.9521], ["Si", 0.1374, 0.8174, 0.5081], ["O", 0.3244, 0.7267, 0.8847], ["O", 0.8555, 0.6621, 0.7377], ["Si", 0.8697, 0.7505, 0.7748], ["O", 0.4504, 0.1148, 0.698], ["O", 0.7132, 0.5299, 0.5903], ["Ta", 0.2208, 0.5569, 0.727], ["O", 0.3889, 0.8924, 0.7069], ["O", 0.5473, 0.5496, 0.4508], ["O", 0.6228, 0.6471, 0.7359], ["O", 0.6267, 0.0815, 0.5495], ["Si", 0.1481, 0.4484, 0.8227], ["O", 0.4659, 0.1809, 0.5112], ["O", 0.9948, 0.8261, 0.7696], ["O", 0.6384, 0.23, 0.7633], ["O", 0.2472, 0.9198, 0.9466], ["O", 0.0179, 0.9478, 0.909], ["Si", 0.7395, 0.6781, 0.709], ["O", 0.1259, 0.5021, 0.5325]]}, "structure_after_r2scan": {"lattice_angstrom": [[11.229, 0.0, 0.0], [0.0, 11.229, 0.0], [0.0, 0.0, 33.787]], "sites_fractional": [["Ge", 0.9748, 0.9897, 0.4126], ["Ge", 0.2874, 0.2713, 0.4082], ["Ge", 0.9869, 0.4761, 0.4149], ["Ge", 0.2652, 0.8082, 0.418], ["Ge", 0.5058, 0.9874, 0.4192], ["Ge", 0.7624, 0.2876, 0.4095], ["Ge", 0.481, 0.4883, 0.4083], ["Ge", 0.7731, 0.7734, 0.4143], ["Ge", 0.3941, 0.1226, 0.3726], ["Ge", 0.3587, 0.638, 0.3776], ["Ge", 0.8631, 0.1286, 0.3729], ["Ge", 0.88, 0.6253, 0.3753], ["Si", 0.1287, 0.3743, 0.3737], ["Si", 0.1284, 0.8956, 0.3725], ["Si", 0.6275, 0.3914, 0.3682], ["Si", 0.6301, 0.877, 0.374], ["Si", 0.2562, 0.0076, 0.3318], ["Si", 0.2472, 0.5037, 0.3336], ["Si", 0.7463, 0.0005, 0.3318], ["Si", 0.7558, 0.5089, 0.3309], ["Ge", 0.0016, 0.2492, 0.333], ["Ge", 0.0076, 0.7548, 0.3338], ["Ge", 0.5094, 0.2545, 0.3307], ["Ge", 0.4992, 0.751, 0.3343], ["Ge", 0.1264, 0.1236, 0.2908], ["Ge", 0.3736, 0.3764, 0.2908], ["Ge", 0.1264, 0.6236, 0.2908], ["Ge", 0.3736, 0.8764, 0.2908], ["Ge", 0.6264, 0.1236, 0.2908], ["Ge", 0.8736, 0.3764, 0.2908], ["Ge", 0.6264, 0.6236, 0.2908], ["Ge", 0.8736, 0.8764, 0.2908], ["Ge", 0.0014, 0.9986, 0.2483], ["Ge", 0.2486, 0.2514, 0.2483], ["Ge", 0.0014, 0.4986, 0.2483], ["Ge", 0.2486, 0.7514, 0.2483], ["Ge", 0.5014, 0.9986, 0.2483], ["Ge", 0.7486, 0.2514, 0.2483], ["Ge", 0.5014, 0.4986, 0.2483], ["Ge", 0.7486, 0.7514, 0.2483], ["Ge", 0.3736, 0.1236, 0.2068], ["Ge", 0.3736, 0.6236, 0.2068], ["Ge", 0.8736, 0.1236, 0.2068], ["Ge", 0.8736, 0.6236, 0.2068], ["Si", 0.1264, 0.3764, 0.2068], ["Si", 0.1264, 0.8764, 0.2068], ["Si", 0.6264, 0.3764, 0.2068], ["Si", 0.6264, 0.8764, 0.2068], ["Si", 0.2486, 0.9986, 0.1662], ["Si", 0.2486, 0.4986, 0.1662], ["Si", 0.7486, 0.9986, 0.1662], ["Si", 0.7486, 0.4986, 0.1662], ["Ge", 0.0014, 0.2514, 0.1662], ["Ge", 0.0014, 0.7514, 0.1662], ["Ge", 0.5014, 0.2514, 0.1662], ["Ge", 0.5014, 0.7514, 0.1662], ["Ge", 0.1264, 0.1236, 0.1246], ["Ge", 0.3736, 0.3764, 0.1246], ["Ge", 0.1264, 0.6236, 0.1246], ["Ge", 0.3736, 0.8764, 0.1246], ["Ge", 0.6264, 0.1236, 0.1246], ["Ge", 0.8736, 0.3764, 0.1246], ["Ge", 0.6264, 0.6236, 0.1246], ["Ge", 0.8736, 0.8764, 0.1246], ["Ge", 0.0057, 0.9948, 0.0811], ["Ge", 0.2474, 0.2522, 0.0786], ["Ge", 0.0032, 0.4977, 0.082], ["Ge", 0.2507, 0.7424, 0.0825], ["Ge", 0.5035, 0.9977, 0.0815], ["Ge", 0.7468, 0.2499, 0.0834], ["Ge", 0.502, 0.49, 0.082], ["Ge", 0.7475, 0.7559, 0.083], ["Ge", 0.3624, 0.1038, 0.0385], ["Ge", 0.3615, 0.5997, 0.0403], ["Ge", 0.872, 0.1231, 0.0428], ["Ge", 0.8578, 0.6142, 0.0443], ["Si", 0.1326, 0.3925, 0.0354], ["Si", 0.1233, 0.8571, 0.0399], ["Si", 0.612, 0.3543, 0.0403], ["Si", 0.6459, 0.891, 0.0386], ["Si", 0.2564, 0.9553, 0.9975], ["Si", 0.2123, 0.5456, 0.9849], ["Si", 0.753, 0.0306, 0.9915], ["Si", 0.7489, 0.4714, 0.0068], ["Ge", 0.9655, 0.2891, 0.005], ["Ge", 0.9913, 0.7202, 0.0014], ["Ge", 0.5202, 0.1853, 0.9958], ["Ge", 0.4931, 0.7572, 0.017], ["O", 0.7997, 0.9965, 0.8762], ["O", 0.2514, 0.4547, 0.5974], ["O", 0.0581, 0.9292, 0.5193], ["O", 0.3799, 0.8544, 0.9945], ["O", 0.3056, 0.3539, 0.5293], ["O", 0.821, 0.7561, 0.8841], ["O", 0.1881, 0.5327, 0.8561], ["O", 0.8537, 0.3907, 0.9876], ["O", 0.0858, 0.9943, 0.8299], ["O", 0.7355, 0.82, 0.6979], ["O", 0.1431, 0.0651, 0.9876], ["Ta", 0.2815, 0.205, 0.5063], ["Ta", 0.4651, 0.2235, 0.6527], ["O", 0.5049, 0.6062, 0.6574], ["O", 0.5638, 0.939, 0.6653], ["Ta", 0.4592, 0.0616, 0.5572], ["O", 0.4064, 0.7568, 0.7669], ["Ta", 0.1285, 0.1463, 0.8501], ["O", 0.7469, 0.8456, 0.78], ["O", 0.5116, 0.6815, 0.5837], ["O", 0.4484, 0.2777, 0.9553], ["O", 0.5146, 0.7096, 0.9613], ["O", 0.8775, 0.3738, 0.4322], ["Ta", 0.3539, 0.7908, 0.9368], ["O", 0.0423, 0.6991, 0.5137], ["Ta", 0.0421, 0.0798, 0.9458], ["O", 0.6404, 0.6274, 0.8991], ["Si", 0.6991, 0.8928, 0.6585], ["Ta", 0.9908, 0.0818, 0.5114], ["O", 0.8639, 0.6707, 0.815], ["O", 0.4847, 0.0559, 0.962], ["O", 0.7133, 0.7212, 0.4596], ["Si", 0.6934, 0.0752, 0.8584], ["Si", 0.6142, 0.6365, 0.4796], ["O", 0.742, 0.2103, 0.8473], ["O", 0.3878, 0.8926, 0.4363], ["O", 0.269, 0.1834, 0.4518], ["O", 0.9905, 0.4348, 0.825], ["O", 0.84, 0.2971, 0.7762], ["O", 0.5907, 0.0846, 0.8919], ["O", 0.9098, 0.7813, 0.9595], ["Si", 0.4901, 0.9811, 0.7037], ["O", 0.2794, 0.657, 0.96], ["O", 0.8937, 0.5139, 0.513], ["O", 0.6298, 0.1827, 0.6527], ["O", 0.7833, 0.067, 0.7638], ["O", 0.5703, 0.9709, 0.7444], ["O", 0.1038, 0.4502, 0.7005], ["O", 0.244, 0.4369, 0.95], ["O", 0.8207, 0.1033, 0.5005], ["O", 0.6747, 0.2447, 0.4498], ["Ta", 0.8539, 0.3279, 0.8302], ["O", 0.4538, 0.897, 0.5588], ["Ta", 0.6579, 0.1529, 0.497], ["Si", 0.5221, 0.3332, 0.7596], ["O", 0.4279, 0.1391, 0.6068], ["O", 0.6172, 0.6671, 0.8186], ["O", 0.6873, 0.3106, 0.5247], ["Si", 0.5845, 0.5981, 0.9412], ["O", 0.3244, 0.3228, 0.6657], ["O", 0.1695, 0.8052, 0.4599], ["Si", 0.7605, 0.2026, 0.7496], ["O", 0.8834, 0.3557, 0.5713], ["O", 0.7971, 0.2079, 0.7041], ["Ta", 0.6334, 0.6384, 0.6209], ["Ta", 0.4121, 0.7348, 0.5413], ["O", 0.6973, 0.7982, 0.6221], ["O", 0.019, 0.0676, 0.4551], ["O", 0.8842, 0.8726, 0.432], ["Ta", 0.1176, 0.8648, 0.7975], ["Si", 0.0275, 0.5584, 0.5041], ["O", 0.3824, 0.3281, 0.8682], ["O", 0.7731, 0.4652, 0.8516], ["O", 0.7301, 0.603, 0.6692], ["O", 0.6773, 0.1525, 0.9834], ["O", 0.5053, 0.7233, 0.4962], ["Si", 0.2773, 0.6457, 0.8476], ["Ta", 0.7664, 0.4459, 0.5426], ["O", 0.2545, 0.7992, 0.5321], ["Ta", 0.8539, 0.8855, 0.9188], ["O", 0.3849, 0.3793, 0.4293], ["O", 0.5042, 0.3545, 0.7129], ["Si", 0.3366, 0.2701, 0.827], ["O", 0.2918, 0.072, 0.5398], ["O", 0.1917, 0.3177, 0.8245], ["Ta", 0.5042, 0.6173, 0.7788], ["Si", 0.5599, 0.9931, 0.9281], ["O", 0.0647, 0.2955, 0.6186], ["Si", 0.7673, 0.1524, 0.6602], ["O", 0.6648, 0.5625, 0.5163], ["O", 0.1528, 0.141, 0.9027], ["O", 0.188, 0.7409, 0.8236], ["O", 0.2936, 0.1338, 0.8332], ["Ta", 0.7419, 0.6329, 0.8538], ["O", 0.2028, 0.7275, 0.7272], ["Si", 0.6796, 0.9723, 0.776], ["O", 0.1108, 0.2012, 0.5106], ["O", 0.0584, 0.5312, 0.4579], ["Ta", 0.1346, 0.4384, 0.6396], ["O", 0.9662, 0.1352, 0.5663], ["O", 0.68, 0.5434, 0.9707], ["O", 0.4081, 0.2885, 0.7868], ["O", 0.5178, 0.3824, 0.6374], ["Si", 0.9459, 0.2485, 0.5953], ["O", 0.9789, 0.2191, 0.8479], ["O", 0.2717, 0.5506, 0.6693], ["O", 0.6337, 0.0138, 0.8193], ["O", 0.5606, 0.4558, 0.7811], ["O", 0.3844, 0.5947, 0.8215], ["O", 0.4789, 0.5052, 0.928], ["O", 0.234, 0.921, 0.7643], ["O", 0.0761, 0.5974, 0.9814], ["O", 0.6918, 0.9412, 0.9466], ["Ta", 0.3767, 0.3804, 0.9231], ["Si", 0.252, 0.4729, 0.5503], ["Ta", 0.4247, 0.4684, 0.6754], ["O", 0.5858, 0.0294, 0.4626], ["O", 0.0341, 0.5463, 0.6263], ["O", 0.4808, 0.8833, 0.9116], ["O", 0.8556, 0.2131, 0.6304], ["O", 0.3395, 0.5813, 0.5389], ["O", 0.1653, 0.5105, 0.7783], ["O", 0.8814, 0.0205, 0.9636], ["O", 0.7844, 0.0083, 0.6567], ["O", 0.3759, 0.5315, 0.7346], ["Si", 0.3112, 0.8195, 0.7386], ["O", 0.9921, 0.2342, 0.9536], ["Si", 0.133, 0.809, 0.5063], ["O", 0.3176, 0.719, 0.8857], ["O", 0.8395, 0.6615, 0.7386], ["Si", 0.8533, 0.75, 0.7757], ["O", 0.4394, 0.1136, 0.6969], ["O", 0.7102, 0.5229, 0.591], ["Ta", 0.2081, 0.555, 0.7244], ["O", 0.3761, 0.8909, 0.7044], ["O", 0.5599, 0.5424, 0.449], ["O", 0.6077, 0.6545, 0.7357], ["O", 0.6246, 0.074, 0.5488], ["Si", 0.1295, 0.4548, 0.8203], ["O", 0.4651, 0.1746, 0.5108], ["O", 0.9796, 0.8241, 0.7713], ["O", 0.6247, 0.2332, 0.7621], ["O", 0.2426, 0.9134, 0.9478], ["O", 0.0079, 0.9489, 0.9084], ["Si", 0.7266, 0.6792, 0.7087], ["O", 0.1199, 0.4889, 0.5326]]}, "definitions": "The barrier for holes is the channel's valence edge less the insulator's, and that for electrons is the insulator's conduction edge less the channel's. By our own rule, the glass's valence edge passes over one filled level for every 20 anions, which in oxides usually puts it 0.2 to 0.7 eV under the highest, and with nitrogen can put it further. Its conduction edge passes over up to as many empty levels that are spread over fewer than ten atoms.", "run_times": ["r²SCAN and HSE06 on the channel's crystal in our DFT code (8 atoms): 227 s on 16 vCPUs (AMD EPYC).", "melt, quench and vibrations of the glass with PET-MAD, 6 runs (104 atoms): 1,718 to 2,191 s each on 4 vCPUs (AMD EPYC).", "r²SCAN relaxation of the glass in our DFT code, 6 runs (104 atoms): 182 to 539 s each on 16 vCPUs (AMD EPYC, Intel Xeon).", "levels of the glass in our DFT code, once with HSE06 and twice with dielectric-dependent PBE0, 6 runs (104 atoms): 229 to 577 s each on 16 vCPUs (AMD EPYC, Intel Xeon).", "melt and quench of the insulator on the channel with PET-MAD, 10 runs (234 atoms): 808 to 2,080 s each on 16 vCPUs (AMD EPYC).", "r²SCAN relaxation of the stack in our DFT code, 10 runs (234 atoms): 269 to 484 s each on 16 vCPUs (AMD EPYC, Intel Xeon)."]}